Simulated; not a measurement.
{"formula": "Ba2AlSbAs", "space_group": "P2_1/m", "property": "band gap", "method": {"name": "HSE06, without phonons or spin–orbit coupling, but for the values that name the coupling", "program": "dft", "known_error": "In our tests HSE06 closed several narrow gaps, of up to 0.3 eV, and an optical one of 0.75 eV. A zero can also be false where the real crystal has a lower symmetry."}, "values": {"band_gap_eV": 0.0, "band_gap_with_spin_orbit_eV": 0.0}, "structure": {"cell": {"a": 7.723, "b": 4.564, "c": 10.414, "beta": 107.51}, "sites": [["Ba", "2e", 0.2067, 0.25, 0.3997], ["Ba", "2e", 0.2468, 0.25, 0.9775], ["Al", "2e", 0.5151, 0.25, 0.7372], ["Sb", "2e", 0.6823, 0.25, 0.298], ["As", "2e", 0.8335, 0.25, 0.8258]], "relaxed_in": "r²SCAN+rVV10", "starting_structure": "a calculated one from the Alexandria database"}, "ground_state": {"method": "r²SCAN+rVV10", "program": "dft", "energy_above_hull_meV_per_atom": 121, "band_gap_eV": 0.0, "band_gap_with_spin_orbit_eV": 0.0, "magnetic_order": "none"}, "notes_on_the_results": {"notes": ["When HSE06 is made self-consistent with spin–orbit coupling, there is still no gap."]}, "run_times": {"this_property": ["HSE06 single point with band energies (10 atoms, 50 k-points, bands at 14 k-points): 37 s on 16 vCPUs (Intel Xeon).", "r²SCAN+SOC single point with band energies (10 atoms, 90 k-points, with a search for the band edges over many further k-points): 91 s on 16 vCPUs (Intel Xeon).", "HSE06+SOC single point with band energies (10 atoms, 50 k-points, bands at 5 k-points): 2.6 min on 32 vCPUs (Intel Xeon).", "r²SCAN single point (10 atoms, 32 k-points): 9 s on 4 vCPUs (Intel Xeon).", "r²SCAN single point (10 atoms, 270 k-points): 19 s on 16 vCPUs (Intel Xeon).", "r²SCAN single point with band energies (10 atoms, 140 k-points, bands at 216 k-points): 16 s on 16 vCPUs (Intel Xeon).", "Together these used 2.1 vCPU-hours."]}}